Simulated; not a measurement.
{"formula": "YbTe", "space_group": "Fm-3m", "property": "relaxed structure and ground state", "method": {"name": "B3LYP", "program": "our DFT code", "in_general": "The crystal is relaxed with density functional theory in our DFT code, a plane-wave PAW code, using B3LYP, a hybrid functional that was fitted to molecules, with a fifth of exact exchange, with spin. DFT starts from a learned potential's guess (PET-MAD or PET-OMat) where that lies near the starting structure, and from the starting structure too where the guess goes far. A few collinear magnetic orders are tried wherever a moment survives, and the relaxation keeps the starting symmetry unless such an order lowers it. All this is at 0 K, for perfectly ordered crystals, without zero-point energy, spin–orbit coupling, a Hubbard U or long-range dispersion forces. Here r²SCAN relaxes each crystal first and searches its magnetic orders. B3LYP then relaxes it again on a coarser k-mesh, and its energy is corrected to the usual mesh by the change that r²SCAN shows between the two. In HSE06, where we tested it, that leaves an error of about 2 meV per atom in an insulator, and up to 20 in a metal. Where both functionals give a crystal no moments and a gap of over 0.15 eV, and r²SCAN shows that the coarser mesh displaces its structure, that is corrected in the same way.", "caveats": ["Spin–orbit coupling, which is left out, may narrow this gap. In our tests on 257 tellurides, pooled over methods from PBE and r²SCAN to hybrids and G₀W₀, it took 0.2 eV off the gap in the median, and up to 0.6.", "With divalent ytterbium a hybrid's gap can depend on the code. In HSE06, on the same structures of YbS, YbSe and YbTe, VASP's gap was narrower than that of our DFT code by 12 to 17%, which is about 0.1 eV. In those DFT code is probably nearer to HSE06's own result, since its all-electron and PAW gaps differed by 1% in YbSe, though no independent code has confirmed that. YbB₆ went the other way, with a small gap in VASP and none in our DFT code."]}, "notes": ["Yb's 4f electrons are in the valence. Functionals often place such levels poorly, and we haven't tested B3LYP on them."], "values": {"volume_Å3_per_atom": 34.28, "density_g_per_cm3": 7.28, "formation_energy_eV_per_atom": -1.822, "band_gap_eV": 2.03, "least_direct_gap_eV": 2.33, "magnetic_order": "none"}, "structure": {"cell": {"a": 6.497}, "sites": [["Yb", "4a", 0, 0, 0], ["Te", "4b", 0.5, 0.5, 0.5]], "relaxed_in": "B3LYP", "starting_structure": "a measured one from the Crystallography Open Database", "before_relaxation": {"space_group": "Fm-3m", "cell": {"a": 6.366}, "sites": [["Yb", "4a", 0, 0, 0], ["Te", "4b", 0.5, 0.5, 0.5]]}}, "measured": ["Measured at an unlisted temperature: a = 6.366 Å (Colloques Internationaux du Centre National de la Recherche Scientifique 157, 397, 1967; COD 1540129). The relaxed volume is 6.3% larger."], "notes_on_the_results": {"notes": ["Relaxed YbTe: space group Fm-3m, 2 atoms in the primitive cell, 34.28 Å³ per atom, 7.28 g/cm³", "Neighbours: Yb has 6 Te at 3.25 Å [YbTe₆ octahedron]. Te has 6 Yb at 3.25 Å.", "Formation energy: −1.822 eV per atom, from fcc Yb (space group Fm-3m) and trigonal Te (space group P3_121).", "Magnetism: no moments. No lower state with moments came from a search in r²SCAN.", "B3LYP began from r²SCAN's result, and ran on a coarser k-mesh. r²SCAN makes this crystal a metal, unlike B3LYP, so it can't correct the energy for that mesh, which may leave it off by up to about 20 meV per atom.", "r²SCAN had relaxed the crystal to 30.89 Å³ per atom.", "Band gap (B3LYP): 2.03 eV, indirect, from Γ to X. The least direct gap is 2.33 eV, at X. Spin–orbit coupling, which is left out, may narrow this gap. In our tests on 257 tellurides, pooled over methods from PBE and r²SCAN to hybrids and G₀W₀, it took 0.2 eV off the gap in the median, and up to 0.6. On this structure r²SCAN has no gap."]}, "run_times": {"this_calculation": ["Our DFT code, r²SCAN single point, 6 runs (2 atoms): from 2 s (9×9×9 k-mesh) to 8 s (15×15×15 k-mesh) on 4 vCPUs (Intel Xeon), summing to 30 s.", "Our DFT code, r²SCAN relaxation, 2 runs (2 atoms): 12 s (11×11×11 k-mesh, 6 steps) and 35 s (15×15×15 k-mesh, 2 steps) on 4 vCPUs (Intel Xeon).", "Our DFT code, B3LYP relaxation (2 atoms, 9×9×9 k-mesh, 5 steps): 4.9 min on 16 vCPUs (Intel Xeon).", "Our DFT code, r²SCAN single point with band energies, 3 runs (2 atoms, 9×9×9 k-mesh): from 3 s (bands at 108 k-points) to 6 s (bands at 332 k-points) on 4 vCPUs (Intel Xeon), summing to 12 s.", "Our DFT code, B3LYP single point (2 atoms, 6×6×6 k-mesh): 17 s on 16 vCPUs (Intel Xeon).", "Together these used 89 vCPU-minutes."]}}